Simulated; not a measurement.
{"formula": "ZrRh3Ga2", "space_group": "P-3m1", "property": "relaxed structure and formation energy", "method": {"name": "r²SCAN", "program": "dft", "known_error": "On alloys and other crystals with few anions or none in our tests, it missed measured formation enthalpies by 0.05 eV per atom and volumes by 1.5% on average. Its competing phases and elements may have used any of our builds. Put on one zero, their energies agreed within 0.13 meV per atom in nine of ten, but about one magnetic run in fifty ended in another state."}, "notes": ["A learned potential took the relaxation's first steps, and DFT finished it. No distortion of lower symmetry was looked for, except any that an order of spins or orbitals brings, so the crystal may be unstable against one.", "The hull is built from a list of measured and predicted phases of these elements, in the same method. Most of those were relaxed by a learned potential and then loosely by DFT, which in a few left the potential's cell as it was.", "In our tests the cohesive energies of 22 transition metals missed by 0.4 eV per atom on average, and a compound carries its elements' errors in proportion.", "The states at the Fermi level are averaged over about 0.1 eV.", "A label such as Rh1 counts that element's sites, in the structure's order.", "The formation energy is relative to ω-Zr (lower in r²SCAN than its usual form), fcc Rh and α-Ga.", "Our list of phases has no other structure of this formula, so none was compared."], "values": {"formation_energy_eV_per_atom": -0.841, "energy_above_hull_meV_per_atom": 31, "cohesive_energy_eV_per_atom": 5.46, "band_gap_eV": 0.0, "states_at_fermi_level_per_eV_per_atom": 0.62, "unenhanced_sommerfeld_coefficient_mJ_per_K2_per_mol_of_atoms": 1.46, "density_g_per_cm3": 10.02, "volume_Å3_per_atom": 14.89, "magnetic_order": "none", "dimensions_of_bonding": 3, "is_polar": false, "nearest_neighbours_Å": {"Rh–Ga": 2.5, "Zr–Rh": 2.71}, "neighbours": {"Zr": "8 Rh (1 at 2.71, 6 at 2.72 and 1 at 2.75 Å) and 6 Ga (3 at 3.06 and 3 at 3.14 Å)", "Rh1": "5 Ga (1 at 2.50, 3 at 2.62 and 1 at 2.89 Å), 3 Zr at 2.72 Å and 3 Rh at 3.04 Å", "Rh2": "7 Ga (1 at 2.60, 3 at 2.65 and 3 at 2.71 Å), 1 Zr at 2.71 Å and 6 Rh (3 at 3.00 and 3 at 3.04 Å)", "Rh3": "4 Ga (3 at 2.67 and 1 at 2.73 Å), 4 Zr (3 at 2.72 and 1 at 2.75 Å) and 3 Rh at 3.07 Å", "Ga1": "8 Rh (6 at 2.67 and 2 at 2.89 Å) and 6 Zr at 3.14 Å", "Ga2": "8 Rh (2 at 2.50 and 6 at 2.65 Å) [cube]", "Ga3": "8 Rh at 2.60 to 2.73 Å and 3 Zr at 3.06 Å"}, "shortest_distances_of_other_pairs_Å": {"Ga–Ga": 3.09}, "lowest_mixture_of_other_formulas": [{"formula": "Rh2ZrGa", "space_group": "I4/mmm", "share_of_atoms": 0.667, "formation_energy_eV_per_atom": -0.945, "structure_is_from": "OQMD"}, {"formula": "RhGa", "space_group": "Pm-3m", "share_of_atoms": 0.333, "formation_energy_eV_per_atom": -0.727, "structure_is_from": "the Materials Project"}], "energy_above_that_mixture_meV_per_atom": 31}, "structure": {"cell": {"a": 4.375, "c": 10.782}, "sites": [["Zr", "2d", "1/3", "2/3", 0.1736], ["Rh", "2c", 0, 0, 0.268], ["Rh", "2d", "1/3", "2/3", 0.425], ["Rh", "2d", "1/3", "2/3", 0.9188], ["Ga", "1a", 0, 0, 0], ["Ga", "1b", 0, 0, 0.5], ["Ga", "2d", "1/3", "2/3", 0.6658]], "relaxed_in": "r²SCAN", "before_relaxation": {"source": "a calculated one from the Alexandria database", "space_group": "P-3m1", "cell": {"a": 4.413, "c": 10.913}, "sites": [["Zr", "2d", "1/3", "2/3", 0.1738], ["Rh", "2c", 0, 0, 0.2688], ["Rh", "2d", "1/3", "2/3", 0.4253], ["Rh", "2d", "1/3", "2/3", 0.9198], ["Ga", "1a", 0, 0, 0], ["Ga", "1b", 0, 0, 0.5], ["Ga", "2d", "1/3", "2/3", 0.6667]]}}, "notes_on_the_results": {"notes": ["No lower state came from starting with parallel or opposed spins."]}, "run_times": {"relaxation_and_ground_state": ["The learned potential PET-MAD, first guess at the structure, which DFT may not use (12 atoms): 13 s on 4 vCPUs (AMD EPYC).", "r²SCAN single point, 12 runs (12 atoms): from 8 s (243 k-points, light settings) to 31 s (243 k-points, spin-polarised, light settings) on 4 vCPUs (AMD EPYC), summing to 3.9 min.", "r²SCAN relaxation (12 atoms, 243 k-points, 5 steps): 8 s on 16 vCPUs (AMD EPYC).", "r²SCAN single point with band energies (12 atoms, 243 k-points, bands at 139 k-points): 10 s on 16 vCPUs (AMD EPYC).", "Together these used 21 vCPU-minutes."]}}